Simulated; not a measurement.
{"formula": "Ti3Zn4Al2", "space_group": "C2/m", "property": "electric field gradients and quadrupole couplings", "method": {"name": "r²SCAN", "program": "dft", "known_error": "In our tests on 74 crystals, 83 quadrupole couplings of various elements lay typically 10% from the measured ones, and within 25% four times in five, though small ones can be far off."}, "notes": ["The gradients are for atoms at rest. Vzz is the tensor's principal value of largest size. A coupling is the size of eQVzz/h, for the isotope's tabulated quadrupole moment Q (Stone, IAEA, INDC(NDS)-0833, 2021). A site's number counts its element's sites in the structure's order."], "values": {"sites": {"Ti1": {"Vzz_1e21_V_per_m2": -7.36, "asymmetry": 0.01, "isotope": "49Ti", "quadrupole_coupling_size_MHz": 44.0, "highest_NQR_line_MHz": 9.42}, "Ti2": {"Vzz_1e21_V_per_m2": -7.35, "asymmetry": 0.01, "isotope": "49Ti", "quadrupole_coupling_size_MHz": 43.9, "highest_NQR_line_MHz": 9.41}, "Zn1": {"Vzz_1e21_V_per_m2": 3.22, "asymmetry": 0.26, "isotope": "67Zn", "quadrupole_coupling_size_MHz": 9.51, "highest_NQR_line_MHz": 2.82}, "Zn2": {"Vzz_1e21_V_per_m2": 3.55, "asymmetry": 0.37, "isotope": "67Zn", "quadrupole_coupling_size_MHz": 10.5, "highest_NQR_line_MHz": 3.06}, "Al": {"Vzz_1e21_V_per_m2": 2.19, "asymmetry": 0.06, "Vzz_axis": "at 89° to its shortest bond (to Zn)", "isotope": "27Al", "quadrupole_coupling_size_MHz": 7.78, "highest_NQR_line_MHz": 2.33}}}, "structure": {"cell": {"a": 9.393, "b": 4.242, "c": 7.905, "beta": 119.75}, "sites": [["Ti", "2a", 0, 0, 0], ["Ti", "4i", 0.3331, 0, 0.3336], ["Zn", "4i", 0.0555, 0, 0.3911], ["Zn", "4i", 0.2775, 0, 0.947], ["Al", "4i", 0.3895, 0, 0.7235]], "relaxed_in": "r²SCAN", "starting_structure": "a calculated one from the Alexandria database"}, "ground_state": {"method": "r²SCAN", "program": "dft", "energy_above_hull_meV_per_atom": 36, "magnetic_order": "none"}, "notes_on_the_results": {"notes": ["By Löwdin's projections, Al's p orbital along the axis of Vzz holds 1.02 electrons, and the two across it 1.08 each on average. These counts move charge from anions to cations, so they compare only between sites with like neighbours, and to about 0.03 electron. In our tests an imbalance of under 0.2 electron followed the gradient poorly.", "At Ti1, Ti2, Zn1 and Zn2, a coarser mesh of k-points may change the gradient by up to a quarter, or by 0.04 × 10²¹ V/m² where it is small."]}, "run_times": {"this_property": ["r²SCAN single point with electric field gradients, 2 runs (9 atoms): 16 s (1,536 k-points) and 31 s (3,200 k-points) on 16 vCPUs (AMD EPYC).", "r²SCAN single point (9 atoms, 720 k-points): 14 s on 16 vCPUs (AMD EPYC).", "Together these used 16 vCPU-minutes."]}}